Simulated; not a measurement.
{"material": "amorphous B₀.₅Ga₀.₅O₁.₂₉N₀.₁₄ on InGaP₂", "family": "amorphous insulators on silicon, germanium and other cubic channels", "design": {"channel": "InGaP2", "host": "Ga", "guest": "B", "share": 0.5, "nitrogen": 0.1}, "what": "one periodic stack of amorphous B₀.₅Ga₀.₅O₁.₂₉N₀.₁₄ and InGaP₂(001), with two interfaces", "formula": "Ga58In24B34N10O99P40", "method": "A stack is periodic, with two abrupt interfaces on InGaP₂(001), and has no native oxide, interlayer, hydrogen or fixed charge. Both of the channel's faces end in Ga and In. The insulator has just enough extra anions to take the electrons of the faces' cut bonds. The channel is an unstrained, ordered cell of eight atoms, and not a random alloy. The insulator was melted and quenched between the faces by the learned potential PET-MAD, with every mass set to 25 u, under restraints that keep the channel whole, its back bonds free of anions, the anions apart and the film unpolarised. Then r²SCAN relaxed it for up to about eight steps at one k-point, with the channel's inner planes held, and lined up the two sides by the potentials at their atoms. The insulator's edges are medians over 6 cells of the glass alone, which PET-MAD quenched and r²SCAN relaxed. They are from PBE0 with 1/ε∞ of exact exchange, in one snapshot of PET-MAD's zero-point and 300 K vibrations. The channel's edges are HSE06's at r²SCAN's lattice, with the valence edge raised as spin–orbit coupling raises r²SCAN's. The code is our DFT code, but for the channel's lattice and spin–orbit shift and the glass's ε∞, which are VASP's.", "check_against_measurements": {"summary": "This method failed its check, against internal photoemission from one group on 12 channels and photoemission from seven groups on silicon. Between channels, a change in the insulator's conduction edge over the channel's valence edge was 0.68 eV off (root mean square), where 0.5 was allowed and predicting no change gives 0.70. A change of insulator was 0.69 eV off for electrons, against 0.64, and 0.87 for holes, against 0.92. Without silica, both were about twice as far off as predicting no change. Against internal photoemission, the conduction edges of insulators other than silica lay 0.5 eV too low on silicon, on average, and 0.5 eV too high on germanium. Barriers for holes were 0.7 eV too high on average, and Al₂O₃'s and HfO₂'s on silicon 0.9 to 2.3 eV too high. Nine of the alloy channels weren't compared, SiGe among them. The channel's gap, which the barrier for electrons subtracts, is unchecked, as are the density, the permittivity and the bonds.", "properties": {}}, "caveats": ["The potential feels no long-range field, and it sets where the ions near the interface end up, and so the interface's dipole. Melting eight pairs again in r²SCAN moved their mean barriers by up to 0.7 eV, and the standard errors leave that out.", "A stack has a gap if r²SCAN gives it over 0.3 eV at its one k-point. The others are averaged in, and the mean is unsound if they are the majority.", "By our own rule, a cell is partly crystallised if its cations' strongest Bragg peak is over half a perfect crystal's. Glassy ones have 0.15 to 0.4 of it, and some lie between.", "The hybrid's gaps of these glasses can miss those of real films by about 2 eV either way. Silica's is 9.9 eV against a measured 8.9 (Afanas'ev and Stesmans, 2000)."], "this_stack": {"electron_barrier_ev": 1.698, "hole_barrier_ev": 2.876, "r2scan_gap_at_one_k_point_ev": 1.798}, "mean_of_all_stacks": {"electron_barrier_ev": 1.923, "hole_barrier_ev": 2.654, "percent_with_a_gap": 90.0}, "partly_crystallised": false, "strongest_bragg_peak_of_the_cations": 0.144, "mean_atom_of_the_channel_faces": {"bonds_to_insulator_anions": 2.188, "bonds_to_insulator_cations": 0.125, "bonds_along_the_face": 0.0, "share_with_under_four_bonds": 0.0}, "largest_force_left_ev_angstrom": 0.167, "quench_ps": 13.8, "structure_from_learned_potential": {"lattice_angstrom": [[11.355, 0.0, 0.0], [0.0, 11.355, 0.0], [0.0, 0.0, 33.642]], "sites_fractional": [["Ga", 0.0168, 0.013, 0.414], ["In", 0.2739, 0.2599, 0.4189], ["Ga", 0.0338, 0.5129, 0.4147], ["In", 0.2632, 0.775, 0.4268], ["Ga", 0.5217, 0.9946, 0.4217], ["In", 0.7145, 0.2317, 0.4238], ["Ga", 0.4966, 0.4961, 0.4063], ["In", 0.8, 0.8076, 0.4346], ["P", 0.1256, 0.3679, 0.3763], ["P", 0.4023, 0.1232, 0.3805], ["P", 0.1292, 0.8784, 0.3763], ["P", 0.3854, 0.6459, 0.3784], ["P", 0.6194, 0.366, 0.3739], ["P", 0.8853, 0.141, 0.3815], ["P", 0.6372, 0.8692, 0.3826], ["P", 0.8949, 0.6399, 0.385], ["Ga", 0.0009, 0.2528, 0.3364], ["In", 0.2596, 0.0074, 0.3368], ["Ga", 0.0054, 0.7525, 0.3381], ["In", 0.2551, 0.5084, 0.3373], ["Ga", 0.5007, 0.2463, 0.3347], ["In", 0.7556, 0.0051, 0.3384], ["Ga", 0.5103, 0.7572, 0.3377], ["In", 0.7626, 0.5113, 0.34], ["P", 0.1144, 0.125, 0.2953], ["P", 0.3856, 0.375, 0.2953], ["P", 0.1144, 0.625, 0.2953], ["P", 0.3856, 0.875, 0.2953], ["P", 0.6144, 0.125, 0.2953], ["P", 0.8856, 0.375, 0.2953], ["P", 0.6144, 0.625, 0.2953], ["P", 0.8856, 0.875, 0.2953], ["Ga", 0.0, 0.0, 0.2531], ["In", 0.25, 0.25, 0.2531], ["Ga", 0.0, 0.5, 0.2531], ["In", 0.25, 0.75, 0.2531], ["Ga", 0.5, 0.0, 0.2531], ["In", 0.75, 0.25, 0.2531], ["Ga", 0.5, 0.5, 0.2531], ["In", 0.75, 0.75, 0.2531], ["P", 0.1144, 0.375, 0.2109], ["P", 0.3856, 0.125, 0.2109], ["P", 0.1144, 0.875, 0.2109], ["P", 0.3856, 0.625, 0.2109], ["P", 0.6144, 0.375, 0.2109], ["P", 0.8856, 0.125, 0.2109], ["P", 0.6144, 0.875, 0.2109], ["P", 0.8856, 0.625, 0.2109], ["Ga", 0.0, 0.25, 0.1688], ["In", 0.25, 0.0, 0.1688], ["Ga", 0.0, 0.75, 0.1688], ["In", 0.25, 0.5, 0.1688], ["Ga", 0.5, 0.25, 0.1688], ["In", 0.75, 0.0, 0.1688], ["Ga", 0.5, 0.75, 0.1688], ["In", 0.75, 0.5, 0.1688], ["P", 0.1144, 0.125, 0.1266], ["P", 0.3856, 0.375, 0.1266], ["P", 0.1144, 0.625, 0.1266], ["P", 0.3856, 0.875, 0.1266], ["P", 0.6144, 0.125, 0.1266], ["P", 0.8856, 0.375, 0.1266], ["P", 0.6144, 0.625, 0.1266], ["P", 0.8856, 0.875, 0.1266], ["Ga", 0.0018, 0.0014, 0.0863], ["In", 0.2453, 0.2526, 0.0844], ["Ga", 0.998, 0.5045, 0.0831], ["In", 0.2541, 0.7475, 0.0821], ["Ga", 0.5021, 0.9958, 0.0837], ["In", 0.7439, 0.2536, 0.0849], ["Ga", 0.4979, 0.5016, 0.0831], ["In", 0.7528, 0.7457, 0.084], ["P", 0.1119, 0.3786, 0.0409], ["P", 0.3822, 0.1231, 0.0435], ["P", 0.1186, 0.8835, 0.0436], ["P", 0.3875, 0.621, 0.0365], ["P", 0.6143, 0.3798, 0.0407], ["P", 0.8763, 0.1171, 0.0482], ["P", 0.6155, 0.8659, 0.0405], ["P", 0.8886, 0.6303, 0.0389], ["Ga", 0.9756, 0.2543, 0.0086], ["In", 0.2509, 0.0006, 0.999], ["Ga", 0.9959, 0.7804, 0.998], ["In", 0.2562, 0.4883, 0.9943], ["Ga", 0.4792, 0.2643, 0.0049], ["In", 0.7739, 0.9695, 0.002], ["Ga", 0.539, 0.7174, 0.9963], ["In", 0.753, 0.5042, 0.9965], ["B", 0.5708, 0.606, 0.7885], ["O", 0.8504, 0.1783, 0.8572], ["O", 0.8137, 0.0734, 0.5214], ["O", 0.9412, 0.5406, 0.7774], ["B", 0.2005, 0.0842, 0.9099], ["B", 0.5748, 0.0898, 0.9484], ["O", 0.2758, 0.0576, 0.7275], ["B", 0.9485, 0.5849, 0.8901], ["Ga", 0.0491, 0.8624, 0.4842], ["O", 0.7856, 0.9507, 0.5931], ["O", 0.8233, 0.714, 0.7231], ["O", 0.8651, 0.2564, 0.5859], ["Ga", 0.6023, 0.6498, 0.9164], ["O", 0.2786, 0.1714, 0.9062], ["B", 0.1685, 0.3552, 0.7324], ["O", 0.9248, 0.7476, 0.806], ["B", 0.2275, 0.1383, 0.6993], ["O", 0.1518, 0.8234, 0.5628], ["O", 0.0404, 0.3609, 0.6595], ["B", 0.5383, 0.7614, 0.8377], ["O", 0.8266, 0.5788, 0.8812], ["O", 0.5664, 0.74, 0.5053], ["O", 0.7292, 0.0601, 0.772], ["O", 0.5557, 0.5932, 0.5769], ["Ga", 0.0951, 0.1027, 0.6223], ["B", 0.8197, 0.9851, 0.7755], ["O", 0.9736, 0.593, 0.9294], ["B", 0.0845, 0.5957, 0.948], ["O", 0.5296, 0.0175, 0.5228], ["Ga", 0.5582, 0.7225, 0.6546], ["Ga", 0.2853, 0.5166, 0.4655], ["O", 0.2857, 0.4349, 0.6554], ["B", 0.0528, 0.9801, 0.8665], ["O", 0.6922, 0.299, 0.7296], ["Ga", 0.8089, 0.6229, 0.6799], ["Ga", 0.3952, 0.8943, 0.6011], ["O", 0.5462, 0.8788, 0.8385], ["N", 0.9704, 0.3139, 0.5224], ["Ga", 0.9244, 0.4117, 0.5693], ["B", 0.6945, 0.753, 0.5081], ["Ga", 0.5449, 0.5272, 0.7076], ["Ga", 0.8091, 0.9047, 0.5425], ["O", 0.6105, 0.8913, 0.6634], ["O", 0.4818, 0.3639, 0.5131], ["O", 0.8744, 0.9306, 0.6735], ["O", 0.3735, 0.8383, 0.5466], ["Ga", 0.7144, 0.6244, 0.5853], ["O", 0.2642, 0.4114, 0.7519], ["O", 0.3722, 0.9304, 0.9625], ["O", 0.1848, 0.6228, 0.6231], ["N", 0.1883, 0.7856, 0.4821], ["Ga", 0.2595, 0.7286, 0.527], ["Ga", 0.1756, 0.9862, 0.555], ["Ga", 0.7154, 0.1434, 0.7255], ["B", 0.841, 0.0672, 0.8736], ["O", 0.6887, 0.5945, 0.7939], ["N", 0.4858, 0.0357, 0.5997], ["B", 0.669, 0.5756, 0.4656], ["B", 0.9624, 0.3667, 0.4876], ["B", 0.4928, 0.0912, 0.557], ["Ga", 0.4248, 0.3726, 0.7633], ["O", 0.9478, 0.1629, 0.6405], ["O", 0.0366, 0.0638, 0.5714], ["O", 0.2696, 0.2021, 0.4807], ["B", 0.239, 0.473, 0.5437], ["O", 0.1532, 0.0422, 0.9458], ["O", 0.5985, 0.0801, 0.6951], ["B", 0.5582, 0.3963, 0.876], ["N", 0.9163, 0.9, 0.9704], ["O", 0.8782, 0.1162, 0.7104], ["O", 0.4748, 0.3765, 0.7112], ["Ga", 0.7642, 0.8717, 0.6389], ["O", 0.4391, 0.9408, 0.6983], ["Ga", 0.0459, 0.6304, 0.8123], ["O", 0.1361, 0.1108, 0.4386], ["O", 0.6263, 0.5706, 0.4292], ["B", 0.8469, 0.2021, 0.6225], ["O", 0.3702, 0.6175, 0.4996], ["B", 0.59, 0.3757, 0.4982], ["O", 0.6477, 0.4795, 0.8861], ["B", 0.9382, 0.8622, 0.8189], ["O", 0.8153, 0.3839, 0.8547], ["Ga", 0.202, 0.5707, 0.7408], ["Ga", 0.1733, 0.3782, 0.6207], ["O", 0.4639, 0.3874, 0.8999], ["O", 0.5493, 0.6989, 0.7134], ["O", 0.0671, 0.4702, 0.5905], ["O", 0.1792, 0.647, 0.7862], ["O", 0.3588, 0.3411, 0.9763], ["O", 0.6694, 0.2909, 0.486], ["Ga", 0.3486, 0.1459, 0.613], ["B", 0.0394, 0.7766, 0.5607], ["O", 0.4483, 0.2486, 0.7943], ["O", 0.5547, 0.6858, 0.8686], ["O", 0.3189, 0.1789, 0.6713], ["O", 0.7111, 0.4942, 0.7047], ["Ga", 0.0135, 0.2005, 0.6922], ["B", 0.0188, 0.4588, 0.6816], ["O", 0.0341, 0.5857, 0.8626], ["O", 0.1267, 0.0798, 0.6757], ["O", 0.7282, 0.8671, 0.4937], ["B", 0.3492, 0.9668, 0.7271], ["O", 0.0182, 0.6732, 0.5786], ["O", 0.1671, 0.5798, 0.4363], ["Ga", 0.9287, 0.1633, 0.5447], ["O", 0.7987, 0.2888, 0.9158], ["Ga", 0.983, 0.0319, 0.9476], ["Ga", 0.4739, 0.8763, 0.5039], ["B", 0.1873, 0.1124, 0.4757], ["Ga", 0.5094, 0.5965, 0.5274], ["O", 0.4217, 0.9023, 0.4528], ["O", 0.0391, 0.8912, 0.8394], ["O", 0.3369, 0.8758, 0.7537], ["Ga", 0.383, 0.2746, 0.9261], ["O", 0.532, 0.997, 0.922], ["O", 0.1551, 0.0298, 0.5032], ["N", 0.0768, 0.4587, 0.7242], ["O", 0.624, 0.4988, 0.4957], ["N", 0.9574, 0.1902, 0.9566], ["B", 0.868, 0.2742, 0.9489], ["O", 0.4893, 0.5639, 0.6566], ["B", 0.7572, 0.3933, 0.7228], ["N", 0.1537, 0.2413, 0.7199], ["B", 0.8218, 0.2807, 0.8756], ["B", 0.8825, 0.9891, 0.7074], ["O", 0.7452, 0.6629, 0.4777], ["O", 0.2913, 0.4004, 0.57], ["Ga", 0.6006, 0.16, 0.6144], ["O", 0.2322, 0.4207, 0.5063], ["O", 0.7421, 0.7419, 0.5472], ["B", 0.764, 0.4799, 0.8727], ["O", 0.6283, 0.0901, 0.4513], ["O", 0.8531, 0.9446, 0.813], ["O", 0.6735, 0.0824, 0.9681], ["N", 0.6318, 0.6088, 0.967], ["O", 0.8561, 0.3553, 0.9804], ["Ga", 0.8163, 0.6623, 0.7719], ["O", 0.7434, 0.0102, 0.8824], ["O", 0.4084, 0.7637, 0.6328], ["O", 0.8776, 0.392, 0.7323], ["O", 0.5037, 0.1877, 0.9532], ["B", 0.1146, 0.5952, 0.5906], ["O", 0.1632, 0.5078, 0.9431], ["O", 0.3804, 0.4168, 0.4364], ["Ga", 0.5907, 0.0059, 0.8659], ["Ga", 0.4102, 0.7556, 0.7312], ["O", 0.475, 0.2639, 0.6242], ["O", 0.9514, 0.4219, 0.455], ["N", 0.9397, 0.9188, 0.4503], ["O", 0.1591, 0.0252, 0.8759], ["O", 0.9487, 0.5471, 0.6708], ["O", 0.5204, 0.1379, 0.8495], ["O", 0.5932, 0.1755, 0.5576], ["O", 0.1984, 0.5867, 0.5515], ["O", 0.5741, 0.3382, 0.8414], ["O", 0.2507, 0.9981, 0.6036], ["O", 0.3745, 0.15, 0.5525], ["O", 0.1943, 0.2239, 0.6059], ["O", 0.3032, 0.6468, 0.7069], ["O", 0.9529, 0.0195, 0.8876], ["B", 0.4686, 0.9037, 0.943], ["B", 0.5137, 0.2376, 0.8281], ["Ga", 0.3269, 0.604, 0.6491], ["O", 0.7392, 0.1912, 0.6387], ["Ga", 0.3427, 0.2885, 0.5263], ["Ga", 0.3989, 0.3224, 0.6677], ["O", 0.5067, 0.5211, 0.7666], ["O", 0.7983, 0.4973, 0.5719], ["O", 0.9656, 0.8385, 0.5347], ["O", 0.8854, 0.9391, 0.7447], ["B", 0.9631, 0.4652, 0.7469], ["N", 0.7247, 0.6997, 0.6378], ["B", 0.5519, 0.974, 0.6865], ["O", 0.1059, 0.6846, 0.9744], ["O", 0.5175, 0.7937, 0.9447], ["O", 0.5093, 0.7038, 0.8012], ["Ga", 0.6594, 0.1224, 0.5075]]}, "structure_after_r2scan": {"lattice_angstrom": [[11.355, 0.0, 0.0], [0.0, 11.355, 0.0], [0.0, 0.0, 33.642]], "sites_fractional": [["Ga", 0.0042, 0.0103, 0.4142], ["In", 0.2638, 0.2557, 0.4204], ["Ga", 0.0279, 0.5128, 0.4154], ["In", 0.2474, 0.772, 0.4283], ["Ga", 0.509, 0.9898, 0.423], ["In", 0.6996, 0.2263, 0.4252], ["Ga", 0.4867, 0.4934, 0.4067], ["In", 0.7855, 0.805, 0.4367], ["P", 0.1192, 0.3665, 0.3772], ["P", 0.3955, 0.1226, 0.3814], ["P", 0.1204, 0.8777, 0.3767], ["P", 0.3789, 0.6468, 0.3792], ["P", 0.6128, 0.3644, 0.3746], ["P", 0.8759, 0.1427, 0.3825], ["P", 0.6287, 0.8673, 0.3836], ["P", 0.8886, 0.6401, 0.386], ["Ga", 0.9967, 0.2502, 0.3366], ["In", 0.2555, 0.0038, 0.3373], ["Ga", 0.0014, 0.7496, 0.3382], ["In", 0.2521, 0.5057, 0.338], ["Ga", 0.4971, 0.2435, 0.3349], ["In", 0.7512, 0.0018, 0.3393], ["Ga", 0.5065, 0.7544, 0.3379], ["In", 0.7593, 0.5085, 0.3407], ["P", 0.1144, 0.125, 0.2953], ["P", 0.3856, 0.375, 0.2953], ["P", 0.1144, 0.625, 0.2953], ["P", 0.3856, 0.875, 0.2953], ["P", 0.6144, 0.125, 0.2953], ["P", 0.8856, 0.375, 0.2953], ["P", 0.6144, 0.625, 0.2953], ["P", 0.8856, 0.875, 0.2953], ["Ga", 0.0, 0.0, 0.2531], ["In", 0.25, 0.25, 0.2531], ["Ga", 0.0, 0.5, 0.2531], ["In", 0.25, 0.75, 0.2531], ["Ga", 0.5, 0.0, 0.2531], ["In", 0.75, 0.25, 0.2531], ["Ga", 0.5, 0.5, 0.2531], ["In", 0.75, 0.75, 0.2531], ["P", 0.1144, 0.375, 0.2109], ["P", 0.3856, 0.125, 0.2109], ["P", 0.1144, 0.875, 0.2109], ["P", 0.3856, 0.625, 0.2109], ["P", 0.6144, 0.375, 0.2109], ["P", 0.8856, 0.125, 0.2109], ["P", 0.6144, 0.875, 0.2109], ["P", 0.8856, 0.625, 0.2109], ["Ga", 0.0, 0.25, 0.1688], ["In", 0.25, 0.0, 0.1688], ["Ga", 0.0, 0.75, 0.1688], ["In", 0.25, 0.5, 0.1688], ["Ga", 0.5, 0.25, 0.1688], ["In", 0.75, 0.0, 0.1688], ["Ga", 0.5, 0.75, 0.1688], ["In", 0.75, 0.5, 0.1688], ["P", 0.1144, 0.125, 0.1266], ["P", 0.3856, 0.375, 0.1266], ["P", 0.1144, 0.625, 0.1266], ["P", 0.3856, 0.875, 0.1266], ["P", 0.6144, 0.125, 0.1266], ["P", 0.8856, 0.375, 0.1266], ["P", 0.6144, 0.625, 0.1266], ["P", 0.8856, 0.875, 0.1266], ["Ga", 0.9998, 0.0019, 0.0866], ["In", 0.2447, 0.2535, 0.0845], ["Ga", 0.9965, 0.505, 0.0837], ["In", 0.2531, 0.748, 0.082], ["Ga", 0.5005, 0.9965, 0.0841], ["In", 0.7415, 0.2559, 0.0848], ["Ga", 0.4964, 0.502, 0.0828], ["In", 0.7503, 0.7473, 0.084], ["P", 0.1072, 0.377, 0.0415], ["P", 0.3798, 0.1217, 0.0435], ["P", 0.1137, 0.882, 0.0438], ["P", 0.3838, 0.6201, 0.0356], ["P", 0.6104, 0.3804, 0.0396], ["P", 0.8725, 0.1161, 0.0483], ["P", 0.6083, 0.8644, 0.0407], ["P", 0.8867, 0.6305, 0.0397], ["Ga", 0.9701, 0.2542, 0.0088], ["In", 0.2445, 0.0013, 0.9995], ["Ga", 0.9886, 0.7801, 0.9985], ["In", 0.2469, 0.4878, 0.9947], ["Ga", 0.4725, 0.2645, 0.0047], ["In", 0.7645, 0.9705, 0.0026], ["Ga", 0.534, 0.7167, 0.9956], ["In", 0.7512, 0.5071, 0.9963], ["B", 0.5466, 0.6033, 0.7922], ["O", 0.8337, 0.1806, 0.8599], ["O", 0.7893, 0.0737, 0.5247], ["O", 0.9153, 0.5356, 0.7799], ["B", 0.186, 0.0807, 0.9103], ["B", 0.561, 0.0884, 0.9481], ["O", 0.2493, 0.0573, 0.7313], ["B", 0.9248, 0.577, 0.8937], ["Ga", 0.0306, 0.8678, 0.4859], ["O", 0.7584, 0.9492, 0.596], ["O", 0.8041, 0.7069, 0.7249], ["O", 0.842, 0.2549, 0.5902], ["Ga", 0.6162, 0.6688, 0.9163], ["O", 0.2641, 0.1677, 0.906], ["B", 0.1407, 0.3519, 0.7351], ["O", 0.8999, 0.7453, 0.8082], ["B", 0.2009, 0.1369, 0.7027], ["O", 0.1305, 0.8251, 0.5639], ["O", 0.0191, 0.3596, 0.6607], ["B", 0.5405, 0.7743, 0.8389], ["O", 0.8014, 0.57, 0.8873], ["O", 0.5488, 0.7377, 0.5069], ["O", 0.7015, 0.0746, 0.785], ["O", 0.5298, 0.5943, 0.5793], ["Ga", 0.0678, 0.1044, 0.6259], ["B", 0.7796, 0.9864, 0.7822], ["O", 0.9561, 0.586, 0.9326], ["B", 0.0705, 0.5904, 0.9492], ["O", 0.5046, 0.0175, 0.5237], ["Ga", 0.5326, 0.7246, 0.6578], ["Ga", 0.2749, 0.5148, 0.4658], ["O", 0.2624, 0.4349, 0.6561], ["B", 0.0341, 0.9767, 0.8678], ["O", 0.6625, 0.3027, 0.7363], ["Ga", 0.784, 0.6194, 0.6813], ["Ga", 0.3713, 0.8924, 0.6025], ["O", 0.5189, 0.8911, 0.8362], ["N", 0.9427, 0.3172, 0.526], ["Ga", 0.8978, 0.4119, 0.5734], ["B", 0.677, 0.7504, 0.5103], ["Ga", 0.5189, 0.5284, 0.7105], ["Ga", 0.7869, 0.9044, 0.5454], ["O", 0.5836, 0.8935, 0.6669], ["O", 0.4587, 0.3666, 0.5153], ["O", 0.8443, 0.934, 0.677], ["O", 0.3557, 0.8323, 0.5486], ["Ga", 0.6876, 0.6253, 0.5886], ["O", 0.2384, 0.4076, 0.7538], ["O", 0.3654, 0.9229, 0.9645], ["O", 0.1627, 0.6246, 0.6237], ["N", 0.1692, 0.7897, 0.4833], ["Ga", 0.2383, 0.7281, 0.5279], ["Ga", 0.1483, 0.989, 0.5575], ["Ga", 0.6855, 0.1469, 0.7365], ["B", 0.8234, 0.0682, 0.875], ["O", 0.6648, 0.586, 0.7937], ["N", 0.4617, 0.0337, 0.6011], ["B", 0.6532, 0.5727, 0.4683], ["B", 0.9511, 0.3709, 0.4911], ["B", 0.4681, 0.0895, 0.5585], ["Ga", 0.4004, 0.3725, 0.7654], ["O", 0.9193, 0.1602, 0.6456], ["O", 0.0107, 0.0658, 0.5748], ["O", 0.2521, 0.2004, 0.4825], ["B", 0.2139, 0.472, 0.5434], ["O", 0.1425, 0.0393, 0.9467], ["O", 0.5784, 0.0712, 0.7059], ["B", 0.5238, 0.4075, 0.8767], ["N", 0.9056, 0.8977, 0.9706], ["O", 0.8471, 0.1123, 0.7181], ["O", 0.448, 0.3782, 0.7132], ["Ga", 0.737, 0.8724, 0.6422], ["O", 0.4133, 0.9387, 0.7031], ["Ga", 0.0194, 0.6254, 0.8145], ["O", 0.1246, 0.1066, 0.4394], ["O", 0.6144, 0.5653, 0.4315], ["B", 0.8198, 0.1995, 0.6264], ["O", 0.3515, 0.618, 0.5006], ["B", 0.5676, 0.3752, 0.5003], ["O", 0.616, 0.4877, 0.8858], ["B", 0.9171, 0.8592, 0.8212], ["O", 0.7785, 0.3818, 0.8553], ["Ga", 0.1752, 0.5664, 0.7426], ["Ga", 0.1482, 0.3781, 0.6219], ["O", 0.4361, 0.393, 0.9027], ["O", 0.521, 0.7007, 0.7166], ["O", 0.0434, 0.4719, 0.592], ["O", 0.1524, 0.641, 0.7882], ["O", 0.3449, 0.3361, 0.9782], ["O", 0.6437, 0.2884, 0.4876], ["Ga", 0.3228, 0.1433, 0.615], ["B", 0.0183, 0.7783, 0.5618], ["O", 0.43, 0.2423, 0.7933], ["O", 0.6083, 0.7237, 0.8676], ["O", 0.2915, 0.1788, 0.6747], ["O", 0.6837, 0.4923, 0.7067], ["Ga", 0.9841, 0.1895, 0.6971], ["B", 0.9943, 0.4556, 0.6828], ["O", 0.005, 0.5786, 0.8645], ["O", 0.1012, 0.0764, 0.6788], ["O", 0.7113, 0.8641, 0.496], ["B", 0.3204, 0.9646, 0.731], ["O", 0.9964, 0.6741, 0.5791], ["O", 0.1617, 0.5828, 0.4354], ["Ga", 0.9031, 0.1655, 0.5477], ["O", 0.7875, 0.2971, 0.9178], ["Ga", 0.972, 0.031, 0.9486], ["Ga", 0.4545, 0.8731, 0.5055], ["B", 0.1691, 0.1113, 0.4772], ["Ga", 0.4886, 0.5961, 0.5292], ["O", 0.4081, 0.8971, 0.4536], ["O", 0.0193, 0.8856, 0.8414], ["O", 0.3029, 0.8708, 0.7561], ["Ga", 0.3659, 0.2711, 0.9276], ["O", 0.5156, 0.9977, 0.9215], ["O", 0.1298, 0.0339, 0.5056], ["N", 0.0503, 0.4554, 0.7263], ["O", 0.6056, 0.4971, 0.4985], ["N", 0.9471, 0.1899, 0.9565], ["B", 0.8595, 0.276, 0.9499], ["O", 0.4644, 0.5657, 0.6594], ["B", 0.7293, 0.3937, 0.7263], ["N", 0.1234, 0.2378, 0.7234], ["B", 0.801, 0.2829, 0.8773], ["B", 0.8359, 0.9867, 0.712], ["O", 0.7294, 0.6601, 0.4804], ["O", 0.2617, 0.3965, 0.57], ["Ga", 0.5752, 0.1592, 0.6154], ["O", 0.2114, 0.4224, 0.5057], ["O", 0.7225, 0.7391, 0.5499], ["B", 0.7332, 0.4782, 0.8746], ["O", 0.6146, 0.0853, 0.4529], ["O", 0.8359, 0.9455, 0.8161], ["O", 0.6583, 0.0781, 0.9684], ["N", 0.6373, 0.6185, 0.9666], ["O", 0.8509, 0.3551, 0.9821], ["Ga", 0.7919, 0.6588, 0.7738], ["O", 0.724, 0.0127, 0.8829], ["O", 0.3832, 0.7651, 0.6358], ["O", 0.8506, 0.3906, 0.7338], ["O", 0.493, 0.189, 0.9525], ["B", 0.092, 0.5956, 0.5913], ["O", 0.1477, 0.5014, 0.9443], ["O", 0.3702, 0.4143, 0.4371], ["Ga", 0.5723, 0.0135, 0.8647], ["Ga", 0.3782, 0.7544, 0.7318], ["O", 0.4485, 0.2598, 0.627], ["O", 0.9526, 0.4261, 0.4585], ["N", 0.922, 0.921, 0.451], ["O", 0.1406, 0.0216, 0.8769], ["O", 0.9238, 0.5441, 0.6726], ["O", 0.5098, 0.1549, 0.8535], ["O", 0.5685, 0.1744, 0.5592], ["O", 0.1758, 0.586, 0.552], ["O", 0.5288, 0.358, 0.8401], ["O", 0.2273, 0.9969, 0.6055], ["O", 0.3505, 0.1494, 0.5545], ["O", 0.169, 0.2224, 0.6087], ["O", 0.2741, 0.6448, 0.7085], ["O", 0.9348, 0.0183, 0.8885], ["B", 0.4592, 0.9016, 0.9428], ["B", 0.4891, 0.2459, 0.8287], ["Ga", 0.3024, 0.6037, 0.6504], ["O", 0.711, 0.1868, 0.6416], ["Ga", 0.3206, 0.2877, 0.5279], ["Ga", 0.3723, 0.3212, 0.67], ["O", 0.4746, 0.5251, 0.7695], ["O", 0.7714, 0.4937, 0.5818], ["O", 0.9443, 0.8423, 0.5365], ["O", 0.8098, 0.9308, 0.7473], ["B", 0.9365, 0.4622, 0.7487], ["N", 0.6978, 0.7013, 0.6409], ["B", 0.5286, 0.9712, 0.6929], ["O", 0.0961, 0.6825, 0.9739], ["O", 0.5104, 0.7923, 0.9431], ["O", 0.4923, 0.6992, 0.8092], ["Ga", 0.6358, 0.1218, 0.5093]]}, "definitions": "The barrier for holes is the channel's valence edge less the insulator's, and that for electrons is the insulator's conduction edge less the channel's. By our own rule, the glass's valence edge passes over one filled level for every 20 anions, which in oxides usually puts it 0.2 to 0.7 eV under the highest, and with nitrogen can put it further. Its conduction edge passes over up to as many empty levels that are spread over fewer than ten atoms.", "run_times": ["r²SCAN and HSE06 on the channel's crystal in our DFT code (8 atoms): 85 s on 16 vCPUs (Intel Xeon).", "melt, quench and vibrations of the glass with PET-MAD, 6 runs (131 atoms): 3,171 to 3,318 s each on 4 vCPUs (AMD EPYC).", "r²SCAN relaxation of the glass in our DFT code, 6 runs (131 atoms): 313 to 1,326 s each on 16 vCPUs (Intel Xeon).", "levels of the glass in our DFT code, once with HSE06 and twice with dielectric-dependent PBE0, 6 runs (131 atoms): 345 to 1,066 s each on 16 vCPUs (AMD EPYC, Intel Xeon).", "melt and quench of the insulator on the channel with PET-MAD, 10 runs (265 atoms): 756 to 1,950 s each on 16 vCPUs (AMD EPYC, Intel Xeon).", "r²SCAN relaxation of the stack in our DFT code, 10 runs (265 atoms): 202 to 1,606 s each on 16 vCPUs (AMD EPYC, Intel Xeon)."]}